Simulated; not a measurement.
{"material": "amorphous Si₁O₀.₈N₀.₈ on GaN", "family": "amorphous insulators on GaN and silicon carbide", "design": {"channel": "GaN", "host": "Si", "guest": "Si", "share": 0.3, "nitrogen": 0.5}, "what": "one periodic stack of amorphous Si₁O₀.₈N₀.₈ and GaN(0001), with two interfaces", "formula": "Ga120H18N164O45Si51", "method": "Quenched from the melt with the learned potential PET-MAD, and partly relaxed in r²SCAN with the channel's inner planes held. The barriers use this stack's line-up, HSE06 edges for the channel, and dielectric-dependent PBE0 edges for the vibrating glass. The channel is two mirrored halves, whose backs are capped with hydrogen and face each other across a gap.", "check_against_measurements": {"summary": "Barriers for holes were compared with 18 photoemission values from three groups, mostly of simple oxides on GaN. A change of insulator within one group's values was 0.63 eV off, against 1.03 eV for predicting no change, but among the metal oxides alone it was hardly better than predicting no change. Barriers for electrons failed the same check (1.6 eV off, no better than no change), and oxynitrides, the interface's own dipole and the other properties are unchecked.", "properties": {"barrier for holes": {"bar": "missed, with an error in a change of 0.63 eV, where 0.5 was allowed and predicting no change gives 1.03", "least_change_taken_as_resolved": "0.65 eV"}}, "failed": {"barrier for electrons": "an error in a change of 1.63 eV, against a bar of 0.50 and 1.60 for predicting no change"}}, "known_limit": "Against 12 measured cases on GaN and SiC, ten of this method's conduction edges were within about 0.8 eV, as often high as low. MgO's was about 3 eV too low, and that of an oxide of Al and Ti 1.5 eV too high. So a change in the barrier for electrons between insulators was no better than predicting none.", "caveats": ["By our own rule, a cell is partly crystallised if its cations' strongest Bragg peak is over half a perfect crystal's. Glassy ones have 0.15 to 0.4 of it, and some lie between.", "The hybrid's gaps of these glasses can miss those of real films by about 2 eV either way. Silica's is 9.9 eV against a measured 8.9 (Afanas'ev and Stesmans, 2000), and MgO's barriers on GaN are 2.3 eV for holes and 0.1 for electrons, against a measured 1.2 and 2.8 (Supardan and colleagues, 2019)."], "against_photoemission": "This very pair wasn't compared. In the check's SiO₂ on GaN, the barrier for holes is within 0.1 eV of the median of 2 series of measurements (whose values span 1.2 eV). In the check's Si₃N₄ on GaN, the barrier for holes is 0.53 eV above one group's measured value. Nitrogen moves the valence edge, and this design may miss by another amount.", "quench_ps": 13.8, "partly_crystallised": false, "strongest_bragg_peak_of_the_cations": 0.263, "barriers_ev": {"electrons": 3.771, "holes": -0.498}, "r2scan_gap_at_one_k_point_ev": 0.571, "largest_force_left_ev_angstrom": 0.087, "structure_from_learned_potential": {"lattice_angstrom": [[9.567, 5.524, 0.0], [-9.567, 5.524, 0.0], [0.0, 0.0, 47.662]], "sites_fractional": [["Ga", 0.011, 0.4939, 0.5888], ["Ga", 0.1726, 0.8291, 0.5866], ["Ga", 0.012, 0.0012, 0.5874], ["Ga", 0.165, 0.3278, 0.5942], ["Ga", 0.3369, 0.6655, 0.5866], ["Ga", 0.3425, 0.1758, 0.5899], ["Ga", 0.5097, 0.5003, 0.5919], ["Ga", 0.6689, 0.8303, 0.5858], ["Ga", 0.5049, 0.9964, 0.5859], ["Ga", 0.6697, 0.3327, 0.5861], ["Ga", 0.839, 0.6688, 0.5886], ["Ga", 0.8379, 0.169, 0.5868], ["N", 0.1712, 0.665, 0.5738], ["N", 0.3371, 0.0023, 0.5767], ["N", 0.1728, 0.1692, 0.5756], ["N", 0.3369, 0.4947, 0.579], ["N", 0.5039, 0.8292, 0.5729], ["N", 0.5066, 0.3377, 0.5745], ["N", 0.6707, 0.6647, 0.5747], ["N", 0.8398, 0.9981, 0.5769], ["N", 0.6689, 0.1667, 0.5731], ["N", 0.842, 0.5008, 0.5772], ["N", 0.007, 0.8332, 0.5745], ["N", 0.0078, 0.329, 0.5738], ["Ga", 0.1669, 0.666, 0.5334], ["Ga", 0.3337, 0.0013, 0.5345], ["Ga", 0.168, 0.1685, 0.5347], ["Ga", 0.3332, 0.4973, 0.5357], ["Ga", 0.5, 0.8325, 0.5327], ["Ga", 0.5002, 0.3341, 0.534], ["Ga", 0.6662, 0.665, 0.534], ["Ga", 0.8345, 0.0002, 0.5341], ["Ga", 0.6672, 0.167, 0.533], ["Ga", 0.8352, 0.5003, 0.5346], ["Ga", 0.0006, 0.8333, 0.5336], ["Ga", 0.0021, 0.3331, 0.534], ["N", 0.0, 0.5, 0.5208], ["N", 0.1667, 0.8333, 0.5208], ["N", 0.0, 0.0, 0.5208], ["N", 0.1667, 0.3333, 0.5208], ["N", 0.3333, 0.6667, 0.5208], ["N", 0.3333, 0.1667, 0.5208], ["N", 0.5, 0.5, 0.5208], ["N", 0.6667, 0.8333, 0.5208], ["N", 0.5, 0.0, 0.5208], ["N", 0.6667, 0.3333, 0.5208], ["N", 0.8333, 0.6667, 0.5208], ["N", 0.8333, 0.1667, 0.5208], ["Ga", 0.0, 0.5, 0.4797], ["Ga", 0.1667, 0.8333, 0.4797], ["Ga", 0.0, 0.0, 0.4797], ["Ga", 0.1667, 0.3333, 0.4797], ["Ga", 0.3333, 0.6667, 0.4797], ["Ga", 0.3333, 0.1667, 0.4797], ["Ga", 0.5, 0.5, 0.4797], ["Ga", 0.6667, 0.8333, 0.4797], ["Ga", 0.5, 0.0, 0.4797], ["Ga", 0.6667, 0.3333, 0.4797], ["Ga", 0.8333, 0.6667, 0.4797], ["Ga", 0.8333, 0.1667, 0.4797], ["N", 0.1667, 0.6667, 0.4663], ["N", 0.3333, 1.0, 0.4663], ["N", 0.1667, 0.1667, 0.4663], ["N", 0.3333, 0.5, 0.4663], ["N", 0.5, 0.8333, 0.4663], ["N", 0.5, 0.3333, 0.4663], ["N", 0.6667, 0.6667, 0.4663], ["N", 0.8333, 1.0, 0.4663], ["N", 0.6667, 0.1667, 0.4663], ["N", 0.8333, 0.5, 0.4663], ["N", 0.0, 0.8333, 0.4663], ["N", 1.0, 0.3333, 0.4663], ["Ga", 0.1667, 0.6667, 0.4252], ["Ga", 0.3333, 1.0, 0.4252], ["Ga", 0.1667, 0.1667, 0.4252], ["Ga", 0.3333, 0.5, 0.4252], ["Ga", 0.5, 0.8333, 0.4252], ["Ga", 0.5, 0.3333, 0.4252], ["Ga", 0.6667, 0.6667, 0.4252], ["Ga", 0.8333, 1.0, 0.4252], ["Ga", 0.6667, 0.1667, 0.4252], ["Ga", 0.8333, 0.5, 0.4252], ["Ga", 0.0, 0.8333, 0.4252], ["Ga", 1.0, 0.3333, 0.4252], ["N", 0.0, 0.5, 0.4118], ["N", 0.1667, 0.8333, 0.4118], ["N", 0.0, 0.0, 0.4118], ["N", 0.1667, 0.3333, 0.4118], ["N", 0.3333, 0.6667, 0.4118], ["N", 0.3333, 0.1667, 0.4118], ["N", 0.5, 0.5, 0.4118], ["N", 0.6667, 0.8333, 0.4118], ["N", 0.5, 0.0, 0.4118], ["N", 0.6667, 0.3333, 0.4118], ["N", 0.8333, 0.6667, 0.4118], ["N", 0.8333, 0.1667, 0.4118], ["Ga", 0.0, 0.5, 0.3707], ["Ga", 0.1667, 0.8333, 0.3707], ["Ga", 0.0, 0.0, 0.3707], ["Ga", 0.1667, 0.3333, 0.3707], ["Ga", 0.3333, 0.6667, 0.3707], ["Ga", 0.3333, 0.1667, 0.3707], ["Ga", 0.5, 0.5, 0.3707], ["Ga", 0.6667, 0.8333, 0.3707], ["Ga", 0.5, 0.0, 0.3707], ["Ga", 0.6667, 0.3333, 0.3707], ["Ga", 0.8333, 0.6667, 0.3707], ["Ga", 0.8333, 0.1667, 0.3707], ["N", 0.1667, 0.6667, 0.3573], ["N", 0.3333, 1.0, 0.3573], ["N", 0.1667, 0.1667, 0.3573], ["N", 0.3333, 0.5, 0.3573], ["N", 0.5, 0.8333, 0.3573], ["N", 0.5, 0.3333, 0.3573], ["N", 0.6667, 0.6667, 0.3573], ["N", 0.8333, 1.0, 0.3573], ["N", 0.6667, 0.1667, 0.3573], ["N", 0.8333, 0.5, 0.3573], ["N", 0.0, 0.8333, 0.3573], ["N", 1.0, 0.3333, 0.3573], ["H", 0.3333, 1.0, 0.3359], ["H", 0.1667, 0.1667, 0.3359], ["H", 0.3333, 0.5, 0.3359], ["H", 0.5, 0.8333, 0.3359], ["H", 0.6667, 0.6667, 0.3359], ["H", 0.6667, 0.1667, 0.3359], ["H", 0.8333, 0.5, 0.3359], ["H", 0.0, 0.8333, 0.3359], ["H", 1.0, 0.3333, 0.3359], ["Ga", 0.0037, 0.5046, 0.0018], ["Ga", 0.146, 0.8153, 0.0006], ["Ga", 0.9915, 0.0031, 0.9965], ["Ga", 0.1749, 0.3373, 0.0018], ["Ga", 0.3397, 0.6656, 0.0015], ["Ga", 0.3303, 0.1643, 0.0062], ["Ga", 0.5197, 0.5075, 0.9989], ["Ga", 0.6666, 0.8394, 0.0024], ["Ga", 0.4932, 0.9968, 0.0012], ["Ga", 0.6558, 0.336, 0.997], ["Ga", 0.8183, 0.6535, 0.9978], ["Ga", 0.8254, 0.1735, 0.9989], ["N", 0.1719, 0.6652, 0.0146], ["N", 0.3192, 0.9897, 0.012], ["N", 0.161, 0.1619, 0.0128], ["N", 0.3454, 0.5025, 0.0143], ["N", 0.4994, 0.8353, 0.0147], ["N", 0.4931, 0.3302, 0.0146], ["N", 0.6692, 0.6791, 0.0154], ["N", 0.8318, 0.0093, 0.0126], ["N", 0.6594, 0.1683, 0.0132], ["N", 0.8332, 0.4939, 0.0134], ["N", 0.9874, 0.833, 0.0113], ["N", 0.0005, 0.3332, 0.0121], ["Ga", 0.1676, 0.6662, 0.0553], ["Ga", 0.3318, 0.9974, 0.055], ["Ga", 0.1643, 0.1655, 0.0549], ["Ga", 0.3365, 0.5011, 0.0547], ["Ga", 0.5003, 0.8332, 0.0553], ["Ga", 0.5013, 0.3349, 0.0553], ["Ga", 0.667, 0.6679, 0.0552], ["Ga", 0.8333, 0.0013, 0.0541], ["Ga", 0.6664, 0.1679, 0.054], ["Ga", 0.8326, 0.499, 0.0542], ["Ga", 0.9967, 0.8332, 0.0533], ["Ga", 0.9993, 0.3331, 0.0543], ["N", 0.0, 0.5, 0.0679], ["N", 0.1667, 0.8333, 0.0679], ["N", 0.0, 0.0, 0.0679], ["N", 0.1667, 0.3333, 0.0679], ["N", 0.3333, 0.6667, 0.0679], ["N", 0.3333, 0.1667, 0.0679], ["N", 0.5, 0.5, 0.0679], ["N", 0.6667, 0.8333, 0.0679], ["N", 0.5, 0.0, 0.0679], ["N", 0.6667, 0.3333, 0.0679], ["N", 0.8333, 0.6667, 0.0679], ["N", 0.8333, 0.1667, 0.0679], ["Ga", 0.0, 0.5, 0.109], ["Ga", 0.1667, 0.8333, 0.109], ["Ga", 0.0, 0.0, 0.109], ["Ga", 0.1667, 0.3333, 0.109], ["Ga", 0.3333, 0.6667, 0.109], ["Ga", 0.3333, 0.1667, 0.109], ["Ga", 0.5, 0.5, 0.109], ["Ga", 0.6667, 0.8333, 0.109], ["Ga", 0.5, 0.0, 0.109], ["Ga", 0.6667, 0.3333, 0.109], ["Ga", 0.8333, 0.6667, 0.109], ["Ga", 0.8333, 0.1667, 0.109], ["N", 0.1667, 0.6667, 0.1224], ["N", 0.3333, 1.0, 0.1224], ["N", 0.1667, 0.1667, 0.1224], ["N", 0.3333, 0.5, 0.1224], ["N", 0.5, 0.8333, 0.1224], ["N", 0.5, 0.3333, 0.1224], ["N", 0.6667, 0.6667, 0.1224], ["N", 0.8333, 1.0, 0.1224], ["N", 0.6667, 0.1667, 0.1224], ["N", 0.8333, 0.5, 0.1224], ["N", 0.0, 0.8333, 0.1224], ["N", 1.0, 0.3333, 0.1224], ["Ga", 0.1667, 0.6667, 0.1635], ["Ga", 0.3333, 1.0, 0.1635], ["Ga", 0.1667, 0.1667, 0.1635], ["Ga", 0.3333, 0.5, 0.1635], ["Ga", 0.5, 0.8333, 0.1635], ["Ga", 0.5, 0.3333, 0.1635], ["Ga", 0.6667, 0.6667, 0.1635], ["Ga", 0.8333, 1.0, 0.1635], ["Ga", 0.6667, 0.1667, 0.1635], ["Ga", 0.8333, 0.5, 0.1635], ["Ga", 0.0, 0.8333, 0.1635], ["Ga", 1.0, 0.3333, 0.1635], ["N", 0.0, 0.5, 0.1769], ["N", 0.1667, 0.8333, 0.1769], ["N", 0.0, 0.0, 0.1769], ["N", 0.1667, 0.3333, 0.1769], ["N", 0.3333, 0.6667, 0.1769], ["N", 0.3333, 0.1667, 0.1769], ["N", 0.5, 0.5, 0.1769], ["N", 0.6667, 0.8333, 0.1769], ["N", 0.5, 0.0, 0.1769], ["N", 0.6667, 0.3333, 0.1769], ["N", 0.8333, 0.6667, 0.1769], ["N", 0.8333, 0.1667, 0.1769], ["Ga", 0.0, 0.5, 0.218], ["Ga", 0.1667, 0.8333, 0.218], ["Ga", 0.0, 0.0, 0.218], ["Ga", 0.1667, 0.3333, 0.218], ["Ga", 0.3333, 0.6667, 0.218], ["Ga", 0.3333, 0.1667, 0.218], ["Ga", 0.5, 0.5, 0.218], ["Ga", 0.6667, 0.8333, 0.218], ["Ga", 0.5, 0.0, 0.218], ["Ga", 0.6667, 0.3333, 0.218], ["Ga", 0.8333, 0.6667, 0.218], ["Ga", 0.8333, 0.1667, 0.218], ["N", 0.1667, 0.6667, 0.2314], ["N", 0.3333, 1.0, 0.2314], ["N", 0.1667, 0.1667, 0.2314], ["N", 0.3333, 0.5, 0.2314], ["N", 0.5, 0.8333, 0.2314], ["N", 0.5, 0.3333, 0.2314], ["N", 0.6667, 0.6667, 0.2314], ["N", 0.8333, 1.0, 0.2314], ["N", 0.6667, 0.1667, 0.2314], ["N", 0.8333, 0.5, 0.2314], ["N", 0.0, 0.8333, 0.2314], ["N", 1.0, 0.3333, 0.2314], ["H", 0.3333, 1.0, 0.2528], ["H", 0.1667, 0.1667, 0.2528], ["H", 0.3333, 0.5, 0.2528], ["H", 0.5, 0.8333, 0.2528], ["H", 0.6667, 0.6667, 0.2528], ["H", 0.6667, 0.1667, 0.2528], ["H", 0.8333, 0.5, 0.2528], ["H", 0.0, 0.8333, 0.2528], ["H", 1.0, 0.3333, 0.2528], ["Si", 0.5141, 0.3437, 0.6439], ["N", 0.1069, 0.2536, 0.6345], ["O", 0.6369, 0.7195, 0.8898], ["O", 0.6434, 0.1526, 0.6681], ["O", 0.589, 0.8135, 0.8219], ["O", 0.8913, 0.2851, 0.904], ["N", 0.4489, 0.9518, 0.8159], ["O", 0.2769, 0.4728, 0.9174], ["Si", 0.4865, 0.0961, 0.7949], ["N", 0.177, 0.9342, 0.7267], ["Si", 0.8966, 0.337, 0.9361], ["Si", 0.6831, 0.8722, 0.6906], ["N", 0.4254, 0.1757, 0.7216], ["Si", 0.2397, 0.3208, 0.9048], ["O", 0.7115, 0.6708, 0.8144], ["Si", 0.0085, 0.5943, 0.943], ["O", 0.1552, 0.8972, 0.8268], ["N", 0.9249, 0.6195, 0.8152], ["N", 0.5157, 0.3246, 0.6793], ["N", 0.2412, 0.123, 0.8616], ["N", 0.5532, 0.9961, 0.6237], ["O", 0.8512, 0.7222, 0.9121], ["Si", 0.3497, 0.2428, 0.6988], ["Si", 0.3268, 0.6468, 0.7497], ["N", 0.0663, 0.1926, 0.9088], ["Si", 0.7283, 0.82, 0.8098], ["N", 0.7904, 0.9982, 0.9088], ["Si", 0.5096, 0.8405, 0.6388], ["O", 0.6877, 0.4381, 0.8064], ["N", 0.3375, 0.9814, 0.8838], ["Si", 0.8117, 0.0154, 0.945], ["O", 0.327, 0.7235, 0.7207], ["Si", 0.9907, 0.319, 0.6414], ["N", 0.4918, 0.8405, 0.9135], ["N", 0.8754, 0.7441, 0.7271], ["O", 0.1305, 0.7752, 0.6269], ["Si", 0.4842, 0.827, 0.9486], ["O", 0.4032, 0.7681, 0.7729], ["N", 0.9041, 0.3692, 0.7825], ["O", 0.1679, 0.5374, 0.7597], ["Si", 0.8087, 0.5657, 0.731], ["O", 0.6895, 0.8583, 0.7242], ["N", 0.9716, 0.0413, 0.9574], ["N", 0.7825, 0.0932, 0.7547], ["O", 0.2994, 0.8945, 0.683], ["O", 0.6201, 0.2848, 0.6261], ["O", 0.6217, 0.4895, 0.9167], ["O", 0.1792, 0.7288, 0.7955], ["N", 0.5234, 0.8367, 0.675], ["N", 0.733, 0.7521, 0.6759], ["Si", 0.5014, 0.3562, 0.8025], ["Si", 0.3559, 0.0207, 0.7388], ["O", 0.572, 0.1143, 0.9124], ["N", 0.8325, 0.2161, 0.6243], ["O", 0.9613, 0.1821, 0.7999], ["Si", 0.9148, 0.1561, 0.8932], ["O", 0.7887, 0.0455, 0.687], ["N", 0.3139, 0.35, 0.7158], ["Si", 0.6462, 0.1163, 0.7441], ["O", 0.2256, 0.37, 0.9653], ["Si", 0.1, 0.0875, 0.9301], ["Si", 0.772, 0.5871, 0.8317], ["Si", 0.1641, 0.6372, 0.6439], ["N", 0.8361, 0.5501, 0.6953], ["O", 0.03, 0.6869, 0.9709], ["Si", 0.591, 0.3001, 0.7104], ["Si", 0.1825, 0.9458, 0.6904], ["Si", 0.0652, 0.7734, 0.8043], ["O", 0.0069, 0.4717, 0.7196], ["O", 0.3514, 0.7313, 0.6243], ["O", 0.0764, 0.6968, 0.9165], ["O", 0.6224, 0.7841, 0.6268], ["Si", 0.2375, 0.5022, 0.9482], ["Si", 0.8665, 0.7246, 0.6913], ["Si", 0.8004, 0.9516, 0.7496], ["Si", 0.3469, 0.1418, 0.8927], ["N", 0.0643, 0.4728, 0.9492], ["N", 0.0222, 0.8381, 0.6749], ["Si", 0.3389, 0.8482, 0.7899], ["N", 0.9021, 0.5583, 0.7582], ["N", 0.352, 0.2338, 0.6282], ["Si", 0.6909, 0.6835, 0.6419], ["Si", 0.6333, 0.8625, 0.8934], ["N", 0.5823, 0.9452, 0.8679], ["Si", 0.3571, 0.7831, 0.6895], ["N", 0.3443, 0.9922, 0.7738], ["O", 0.029, 0.8428, 0.7775], ["O", 0.4639, 0.2022, 0.814], ["N", 0.9231, 0.3305, 0.6743], ["N", 0.22, 0.1112, 0.6776], ["Si", 0.5992, 0.1307, 0.9463], ["Si", 0.0024, 0.4761, 0.7539], ["Si", 0.1986, 0.955, 0.8584], ["O", 0.2986, 0.3731, 0.8735], ["Si", 0.8466, 0.4843, 0.7908], ["O", 0.0359, 0.6064, 0.6655], ["O", 0.7484, 0.8514, 0.7767], ["N", 0.2829, 0.1984, 0.9208], ["N", 0.5914, 0.2696, 0.9583], ["Si", 0.8865, 0.0986, 0.8283], ["N", 0.7445, 0.5654, 0.8646], ["N", 0.8514, 0.7279, 0.6269], ["N", 0.085, 0.4857, 0.6246], ["O", 0.9347, 0.1594, 0.8599], ["O", 0.8616, 0.939, 0.8279], ["N", 0.8399, 0.4579, 0.9387], ["Si", 0.0154, 0.797, 0.9061], ["Si", 0.6663, 0.161, 0.6351], ["Si", 0.5863, 0.9537, 0.8318], ["N", 0.4902, 0.9743, 0.9619], ["O", 0.4209, 0.5755, 0.7476], ["N", 0.7106, 0.2392, 0.7166], ["O", 0.0897, 0.9379, 0.9247], ["N", 0.6692, 0.5303, 0.9727], ["N", 0.635, 0.1777, 0.7761], ["Si", 0.7084, 0.617, 0.8938], ["O", 0.4449, 0.3995, 0.8304], ["Si", 0.3701, 0.297, 0.8565], ["O", 0.6656, 0.874, 0.9595], ["Si", 0.6739, 0.4391, 0.9441], ["Si", 0.7756, 0.1884, 0.6883], ["Si", 0.3936, 0.418, 0.7454], ["Si", 0.4816, 0.969, 0.8931], ["Si", 0.9512, 0.489, 0.6889], ["N", 0.5722, 0.5134, 0.6315], ["O", 0.6438, 0.4397, 0.7317], ["O", 0.0561, 0.8402, 0.8741], ["Si", 0.1895, 0.1591, 0.6441], ["Si", 0.0173, 0.8797, 0.745], ["O", 0.0848, 0.9939, 0.6272], ["N", 0.7346, 0.0982, 0.82], ["O", 0.9637, 0.9939, 0.7435], ["O", 0.4783, 0.2825, 0.8789], ["Si", 0.0171, 0.8265, 0.6395], ["O", 0.266, 0.6479, 0.6698], ["O", 0.4921, 0.9918, 0.7319], ["N", 0.357, 0.668, 0.9612], ["N", 0.7915, 0.1695, 0.9547], ["Si", 0.8104, 0.186, 0.7875], ["N", 0.439, 0.3672, 0.773]]}, "structure_after_r2scan": {"lattice_angstrom": [[9.567, 5.524, 0.0], [-9.567, 5.524, 0.0], [0.0, 0.0, 47.662]], "sites_fractional": [["Ga", 0.0082, 0.4928, 0.5891], ["Ga", 0.1694, 0.8278, 0.5871], ["Ga", 0.0092, 0.9997, 0.5878], ["Ga", 0.1612, 0.3259, 0.5944], ["Ga", 0.3345, 0.6651, 0.5871], ["Ga", 0.339, 0.175, 0.5902], ["Ga", 0.5074, 0.4994, 0.592], ["Ga", 0.6658, 0.8288, 0.5863], ["Ga", 0.5023, 0.9949, 0.5862], ["Ga", 0.6666, 0.331, 0.5866], ["Ga", 0.8357, 0.6681, 0.589], ["Ga", 0.8347, 0.1681, 0.5872], ["N", 0.1688, 0.6642, 0.574], ["N", 0.3342, 0.0009, 0.5767], ["N", 0.1698, 0.1678, 0.5756], ["N", 0.3344, 0.4941, 0.579], ["N", 0.5016, 0.8282, 0.5729], ["N", 0.504, 0.3364, 0.5745], ["N", 0.6683, 0.6642, 0.5747], ["N", 0.837, 0.9969, 0.5769], ["N", 0.6662, 0.1657, 0.5731], ["N", 0.8389, 0.4996, 0.5773], ["N", 0.0047, 0.8321, 0.5746], ["N", 0.0049, 0.3282, 0.5739], ["Ga", 0.1667, 0.6661, 0.5336], ["Ga", 0.3332, 0.0011, 0.5348], ["Ga", 0.1676, 0.1684, 0.5349], ["Ga", 0.3329, 0.4973, 0.536], ["Ga", 0.4999, 0.8325, 0.5329], ["Ga", 0.5001, 0.3341, 0.5342], ["Ga", 0.666, 0.6651, 0.5342], ["Ga", 0.8343, 0.0, 0.5345], ["Ga", 0.6669, 0.167, 0.5332], ["Ga", 0.8348, 0.5002, 0.535], ["Ga", 0.0004, 0.8332, 0.5339], ["Ga", 0.002, 0.333, 0.5342], ["N", 0.0, 0.5, 0.5208], ["N", 0.1667, 0.8333, 0.5208], ["N", 0.0, 0.0, 0.5208], ["N", 0.1667, 0.3333, 0.5208], ["N", 0.3333, 0.6667, 0.5208], ["N", 0.3333, 0.1667, 0.5208], ["N", 0.5, 0.5, 0.5208], ["N", 0.6667, 0.8333, 0.5208], ["N", 0.5, 0.0, 0.5208], ["N", 0.6667, 0.3333, 0.5208], ["N", 0.8333, 0.6667, 0.5208], ["N", 0.8333, 0.1667, 0.5208], ["Ga", 0.0, 0.5, 0.4797], ["Ga", 0.1667, 0.8333, 0.4797], ["Ga", 0.0, 0.0, 0.4797], ["Ga", 0.1667, 0.3333, 0.4797], ["Ga", 0.3333, 0.6667, 0.4797], ["Ga", 0.3333, 0.1667, 0.4797], ["Ga", 0.5, 0.5, 0.4797], ["Ga", 0.6667, 0.8333, 0.4797], ["Ga", 0.5, 0.0, 0.4797], ["Ga", 0.6667, 0.3333, 0.4797], ["Ga", 0.8333, 0.6667, 0.4797], ["Ga", 0.8333, 0.1667, 0.4797], ["N", 0.1667, 0.6667, 0.4663], ["N", 0.3333, 1.0, 0.4663], ["N", 0.1667, 0.1667, 0.4663], ["N", 0.3333, 0.5, 0.4663], ["N", 0.5, 0.8333, 0.4663], ["N", 0.5, 0.3333, 0.4663], ["N", 0.6667, 0.6667, 0.4663], ["N", 0.8333, 1.0, 0.4663], ["N", 0.6667, 0.1667, 0.4663], ["N", 0.8333, 0.5, 0.4663], ["N", 0.0, 0.8333, 0.4663], ["N", 1.0, 0.3333, 0.4663], ["Ga", 0.1667, 0.6667, 0.4252], ["Ga", 0.3333, 1.0, 0.4252], ["Ga", 0.1667, 0.1667, 0.4252], ["Ga", 0.3333, 0.5, 0.4252], ["Ga", 0.5, 0.8333, 0.4252], ["Ga", 0.5, 0.3333, 0.4252], ["Ga", 0.6667, 0.6667, 0.4252], ["Ga", 0.8333, 1.0, 0.4252], ["Ga", 0.6667, 0.1667, 0.4252], ["Ga", 0.8333, 0.5, 0.4252], ["Ga", 0.0, 0.8333, 0.4252], ["Ga", 1.0, 0.3333, 0.4252], ["N", 0.0, 0.5, 0.4118], ["N", 0.1667, 0.8333, 0.4118], ["N", 0.0, 0.0, 0.4118], ["N", 0.1667, 0.3333, 0.4118], ["N", 0.3333, 0.6667, 0.4118], ["N", 0.3333, 0.1667, 0.4118], ["N", 0.5, 0.5, 0.4118], ["N", 0.6667, 0.8333, 0.4118], ["N", 0.5, 0.0, 0.4118], ["N", 0.6667, 0.3333, 0.4118], ["N", 0.8333, 0.6667, 0.4118], ["N", 0.8333, 0.1667, 0.4118], ["Ga", 0.0, 0.5, 0.3707], ["Ga", 0.1667, 0.8333, 0.3707], ["Ga", 0.0, 0.0, 0.3707], ["Ga", 0.1667, 0.3333, 0.3707], ["Ga", 0.3333, 0.6667, 0.3707], ["Ga", 0.3333, 0.1667, 0.3707], ["Ga", 0.5, 0.5, 0.3707], ["Ga", 0.6667, 0.8333, 0.3707], ["Ga", 0.5, 0.0, 0.3707], ["Ga", 0.6667, 0.3333, 0.3707], ["Ga", 0.8333, 0.6667, 0.3707], ["Ga", 0.8333, 0.1667, 0.3707], ["N", 0.1667, 0.6667, 0.3573], ["N", 0.3333, 1.0, 0.3573], ["N", 0.1667, 0.1667, 0.3573], ["N", 0.3333, 0.5, 0.3573], ["N", 0.5, 0.8333, 0.3573], ["N", 0.5, 0.3333, 0.3573], ["N", 0.6667, 0.6667, 0.3573], ["N", 0.8333, 1.0, 0.3573], ["N", 0.6667, 0.1667, 0.3573], ["N", 0.8333, 0.5, 0.3573], ["N", 0.0, 0.8333, 0.3573], ["N", 1.0, 0.3333, 0.3573], ["H", 0.3333, 1.0, 0.3359], ["H", 0.1667, 0.1667, 0.3359], ["H", 0.3333, 0.5, 0.3359], ["H", 0.5, 0.8333, 0.3359], ["H", 0.6667, 0.6667, 0.3359], ["H", 0.6667, 0.1667, 0.3359], ["H", 0.8333, 0.5, 0.3359], ["H", 0.0, 0.8333, 0.3359], ["H", 1.0, 0.3333, 0.3359], ["Ga", 0.0036, 0.5059, 0.0004], ["Ga", 0.1451, 0.8175, 0.0004], ["Ga", 0.9901, 0.0055, 0.9962], ["Ga", 0.1739, 0.3394, 0.0017], ["Ga", 0.3388, 0.6673, 0.0015], ["Ga", 0.3308, 0.1671, 0.0053], ["Ga", 0.5198, 0.5104, 0.9986], ["Ga", 0.6661, 0.8411, 0.0019], ["Ga", 0.493, 0.9984, 0.0014], ["Ga", 0.6552, 0.3354, 0.9973], ["Ga", 0.8179, 0.6551, 0.9973], ["Ga", 0.8248, 0.1752, 0.9985], ["N", 0.1704, 0.6666, 0.0144], ["N", 0.3191, 0.9921, 0.0122], ["N", 0.1613, 0.1643, 0.0126], ["N", 0.3452, 0.5044, 0.0143], ["N", 0.4992, 0.8366, 0.0148], ["N", 0.4938, 0.3327, 0.0147], ["N", 0.6692, 0.6816, 0.0155], ["N", 0.8305, 0.011, 0.0126], ["N", 0.6593, 0.1693, 0.0136], ["N", 0.8327, 0.4948, 0.013], ["N", 0.987, 0.8355, 0.0114], ["N", 0.9996, 0.3349, 0.0121], ["Ga", 0.1672, 0.6661, 0.055], ["Ga", 0.3314, 0.9977, 0.0547], ["Ga", 0.1643, 0.1656, 0.0545], ["Ga", 0.3367, 0.5013, 0.0545], ["Ga", 0.5004, 0.8331, 0.0551], ["Ga", 0.5012, 0.3351, 0.0551], ["Ga", 0.667, 0.6684, 0.055], ["Ga", 0.833, 0.0015, 0.0538], ["Ga", 0.6666, 0.1681, 0.054], ["Ga", 0.8329, 0.4991, 0.0538], ["Ga", 0.9961, 0.8333, 0.0531], ["Ga", 0.999, 0.3333, 0.0539], ["N", 0.0, 0.5, 0.0679], ["N", 0.1667, 0.8333, 0.0679], ["N", 0.0, 0.0, 0.0679], ["N", 0.1667, 0.3333, 0.0679], ["N", 0.3333, 0.6667, 0.0679], ["N", 0.3333, 0.1667, 0.0679], ["N", 0.5, 0.5, 0.0679], ["N", 0.6667, 0.8333, 0.0679], ["N", 0.5, 0.0, 0.0679], ["N", 0.6667, 0.3333, 0.0679], ["N", 0.8333, 0.6667, 0.0679], ["N", 0.8333, 0.1667, 0.0679], ["Ga", 0.0, 0.5, 0.109], ["Ga", 0.1667, 0.8333, 0.109], ["Ga", 0.0, 0.0, 0.109], ["Ga", 0.1667, 0.3333, 0.109], ["Ga", 0.3333, 0.6667, 0.109], ["Ga", 0.3333, 0.1667, 0.109], ["Ga", 0.5, 0.5, 0.109], ["Ga", 0.6667, 0.8333, 0.109], ["Ga", 0.5, 0.0, 0.109], ["Ga", 0.6667, 0.3333, 0.109], ["Ga", 0.8333, 0.6667, 0.109], ["Ga", 0.8333, 0.1667, 0.109], ["N", 0.1667, 0.6667, 0.1224], ["N", 0.3333, 1.0, 0.1224], ["N", 0.1667, 0.1667, 0.1224], ["N", 0.3333, 0.5, 0.1224], ["N", 0.5, 0.8333, 0.1224], ["N", 0.5, 0.3333, 0.1224], ["N", 0.6667, 0.6667, 0.1224], ["N", 0.8333, 1.0, 0.1224], ["N", 0.6667, 0.1667, 0.1224], ["N", 0.8333, 0.5, 0.1224], ["N", 0.0, 0.8333, 0.1224], ["N", 1.0, 0.3333, 0.1224], ["Ga", 0.1667, 0.6667, 0.1635], ["Ga", 0.3333, 1.0, 0.1635], ["Ga", 0.1667, 0.1667, 0.1635], ["Ga", 0.3333, 0.5, 0.1635], ["Ga", 0.5, 0.8333, 0.1635], ["Ga", 0.5, 0.3333, 0.1635], ["Ga", 0.6667, 0.6667, 0.1635], ["Ga", 0.8333, 1.0, 0.1635], ["Ga", 0.6667, 0.1667, 0.1635], ["Ga", 0.8333, 0.5, 0.1635], ["Ga", 0.0, 0.8333, 0.1635], ["Ga", 1.0, 0.3333, 0.1635], ["N", 0.0, 0.5, 0.1769], ["N", 0.1667, 0.8333, 0.1769], ["N", 0.0, 0.0, 0.1769], ["N", 0.1667, 0.3333, 0.1769], ["N", 0.3333, 0.6667, 0.1769], ["N", 0.3333, 0.1667, 0.1769], ["N", 0.5, 0.5, 0.1769], ["N", 0.6667, 0.8333, 0.1769], ["N", 0.5, 0.0, 0.1769], ["N", 0.6667, 0.3333, 0.1769], ["N", 0.8333, 0.6667, 0.1769], ["N", 0.8333, 0.1667, 0.1769], ["Ga", 0.0, 0.5, 0.218], ["Ga", 0.1667, 0.8333, 0.218], ["Ga", 0.0, 0.0, 0.218], ["Ga", 0.1667, 0.3333, 0.218], ["Ga", 0.3333, 0.6667, 0.218], ["Ga", 0.3333, 0.1667, 0.218], ["Ga", 0.5, 0.5, 0.218], ["Ga", 0.6667, 0.8333, 0.218], ["Ga", 0.5, 0.0, 0.218], ["Ga", 0.6667, 0.3333, 0.218], ["Ga", 0.8333, 0.6667, 0.218], ["Ga", 0.8333, 0.1667, 0.218], ["N", 0.1667, 0.6667, 0.2314], ["N", 0.3333, 1.0, 0.2314], ["N", 0.1667, 0.1667, 0.2314], ["N", 0.3333, 0.5, 0.2314], ["N", 0.5, 0.8333, 0.2314], ["N", 0.5, 0.3333, 0.2314], ["N", 0.6667, 0.6667, 0.2314], ["N", 0.8333, 1.0, 0.2314], ["N", 0.6667, 0.1667, 0.2314], ["N", 0.8333, 0.5, 0.2314], ["N", 0.0, 0.8333, 0.2314], ["N", 1.0, 0.3333, 0.2314], ["H", 0.3333, 1.0, 0.2528], ["H", 0.1667, 0.1667, 0.2528], ["H", 0.3333, 0.5, 0.2528], ["H", 0.5, 0.8333, 0.2528], ["H", 0.6667, 0.6667, 0.2528], ["H", 0.6667, 0.1667, 0.2528], ["H", 0.8333, 0.5, 0.2528], ["H", 0.0, 0.8333, 0.2528], ["H", 1.0, 0.3333, 0.2528], ["Si", 0.5081, 0.3424, 0.6443], ["N", 0.101, 0.2525, 0.6342], ["O", 0.6333, 0.7244, 0.8904], ["O", 0.6372, 0.1513, 0.6681], ["O", 0.5774, 0.8152, 0.8221], ["O", 0.888, 0.2903, 0.9043], ["N", 0.4382, 0.9544, 0.8165], ["O", 0.2687, 0.4763, 0.9172], ["Si", 0.476, 0.0985, 0.7953], ["N", 0.1676, 0.9357, 0.727], ["Si", 0.892, 0.3401, 0.9363], ["Si", 0.6764, 0.8723, 0.6911], ["N", 0.4164, 0.1763, 0.7215], ["Si", 0.2336, 0.3246, 0.9044], ["O", 0.6977, 0.6708, 0.8151], ["Si", 0.0028, 0.5979, 0.943], ["O", 0.1444, 0.9007, 0.8269], ["N", 0.915, 0.6227, 0.8153], ["N", 0.5082, 0.3244, 0.6794], ["N", 0.2357, 0.1282, 0.8616], ["N", 0.5498, 0.9946, 0.6239], ["O", 0.8461, 0.7242, 0.9126], ["Si", 0.3424, 0.2453, 0.6991], ["Si", 0.3167, 0.6487, 0.7504], ["N", 0.0604, 0.1953, 0.9087], ["Si", 0.7163, 0.8207, 0.8101], ["N", 0.7849, 0.0028, 0.9088], ["Si", 0.5041, 0.8389, 0.6392], ["O", 0.6786, 0.4408, 0.8065], ["N", 0.3311, 0.9856, 0.884], ["Si", 0.8085, 0.0197, 0.9447], ["O", 0.318, 0.7237, 0.7209], ["Si", 0.9846, 0.3183, 0.642], ["N", 0.4878, 0.8456, 0.9137], ["N", 0.867, 0.7461, 0.7272], ["O", 0.1249, 0.7745, 0.6272], ["Si", 0.4813, 0.8311, 0.9486], ["O", 0.3932, 0.7716, 0.7731], ["N", 0.8943, 0.3707, 0.7829], ["O", 0.1574, 0.5401, 0.7599], ["Si", 0.7999, 0.5676, 0.7313], ["O", 0.6805, 0.8579, 0.7245], ["N", 0.9682, 0.0458, 0.9575], ["N", 0.7721, 0.0934, 0.755], ["O", 0.2925, 0.8964, 0.6831], ["O", 0.6145, 0.2828, 0.6262], ["O", 0.6167, 0.4936, 0.917], ["O", 0.1694, 0.7312, 0.7961], ["N", 0.5163, 0.8354, 0.6753], ["N", 0.7267, 0.7534, 0.6758], ["Si", 0.4932, 0.3581, 0.8023], ["Si", 0.3464, 0.023, 0.7393], ["O", 0.5648, 0.1172, 0.9127], ["N", 0.8276, 0.2158, 0.6244], ["O", 0.9518, 0.1819, 0.8], ["Si", 0.9094, 0.1602, 0.8929], ["O", 0.7818, 0.0452, 0.6871], ["N", 0.3062, 0.3535, 0.7155], ["Si", 0.6356, 0.1162, 0.7446], ["O", 0.2232, 0.3754, 0.9653], ["Si", 0.0963, 0.0909, 0.9297], ["Si", 0.7619, 0.589, 0.8317], ["Si", 0.1536, 0.6359, 0.6445], ["N", 0.8287, 0.5515, 0.6956], ["O", 0.0253, 0.6901, 0.9712], ["Si", 0.5831, 0.3007, 0.7107], ["Si", 0.1757, 0.9473, 0.691], ["Si", 0.0555, 0.7764, 0.8044], ["O", 0.9955, 0.469, 0.7199], ["O", 0.3481, 0.7302, 0.6243], ["O", 0.0717, 0.7003, 0.9167], ["O", 0.6173, 0.7827, 0.6267], ["Si", 0.2335, 0.5065, 0.9481], ["Si", 0.8596, 0.7257, 0.6916], ["Si", 0.7911, 0.9528, 0.75], ["Si", 0.3416, 0.1463, 0.8921], ["N", 0.0594, 0.477, 0.9503], ["N", 0.0156, 0.8391, 0.6751], ["Si", 0.3286, 0.851, 0.7904], ["N", 0.893, 0.5603, 0.7583], ["N", 0.3462, 0.2328, 0.6282], ["Si", 0.6854, 0.6827, 0.6423], ["Si", 0.6275, 0.8664, 0.8931], ["N", 0.5747, 0.9478, 0.8681], ["Si", 0.3501, 0.7855, 0.69], ["N", 0.3335, 0.9946, 0.7742], ["O", 0.0189, 0.8454, 0.7777], ["O", 0.4553, 0.2053, 0.8146], ["N", 0.915, 0.3298, 0.6745], ["N", 0.2132, 0.1123, 0.6778], ["Si", 0.5934, 0.1337, 0.9462], ["Si", 0.9919, 0.477, 0.7543], ["Si", 0.1907, 0.9598, 0.8581], ["O", 0.2949, 0.3789, 0.8736], ["Si", 0.8377, 0.4867, 0.791], ["O", 0.0244, 0.6032, 0.6655], ["O", 0.7392, 0.8518, 0.7771], ["N", 0.2779, 0.2029, 0.9208], ["N", 0.5884, 0.2736, 0.9589], ["Si", 0.8767, 0.0994, 0.8282], ["N", 0.7379, 0.5666, 0.8648], ["N", 0.8461, 0.7285, 0.627], ["N", 0.0792, 0.485, 0.625], ["O", 0.9267, 0.162, 0.8598], ["O", 0.8489, 0.9387, 0.8286], ["N", 0.8352, 0.4604, 0.9393], ["Si", 0.0102, 0.8009, 0.9064], ["Si", 0.6612, 0.1597, 0.6354], ["Si", 0.5767, 0.9565, 0.8317], ["N", 0.4875, 0.9779, 0.9623], ["O", 0.4085, 0.5747, 0.7491], ["N", 0.7008, 0.2381, 0.7167], ["O", 0.0854, 0.9401, 0.9257], ["N", 0.6675, 0.5379, 0.9724], ["N", 0.6249, 0.1782, 0.7765], ["Si", 0.7038, 0.6208, 0.8937], ["O", 0.4376, 0.4046, 0.8299], ["Si", 0.3648, 0.3023, 0.8561], ["O", 0.6628, 0.8782, 0.9599], ["Si", 0.6693, 0.4438, 0.9441], ["Si", 0.7679, 0.1877, 0.689], ["Si", 0.3821, 0.4179, 0.7456], ["Si", 0.4743, 0.972, 0.893], ["Si", 0.9406, 0.487, 0.6893], ["N", 0.5687, 0.5123, 0.6312], ["O", 0.6361, 0.4405, 0.7317], ["O", 0.0495, 0.8469, 0.8746], ["Si", 0.1841, 0.1587, 0.6445], ["Si", 0.0076, 0.8819, 0.7452], ["O", 0.0804, 0.9933, 0.6271], ["N", 0.7254, 0.0995, 0.8201], ["O", 0.9545, 0.9963, 0.7437], ["O", 0.4728, 0.2872, 0.8786], ["Si", 0.0111, 0.8261, 0.6401], ["O", 0.2581, 0.6516, 0.67], ["O", 0.4817, 0.9927, 0.7324], ["N", 0.3553, 0.6716, 0.9614], ["N", 0.7882, 0.1732, 0.9551], ["Si", 0.8007, 0.1875, 0.7878], ["N", 0.4298, 0.364, 0.7725]]}, "definitions": "The barrier for holes is the channel's valence edge less the insulator's, and that for electrons is the insulator's conduction edge less the channel's. By our own rule, the glass's valence edge passes over one filled level for every 20 anions, which in oxides usually puts it 0.2 to 0.7 eV under the highest, and with nitrogen can put it further. Its conduction edge passes over up to as many empty levels that are spread over fewer than ten atoms.", "run_times": ["r²SCAN and HSE06 on the channel's crystal (4 atoms): 11 s on 16 vCPUs (Intel Xeon).", "melt, quench and vibrations of the glass with PET-MAD, 6 runs (125 atoms): 1,807 to 3,124 s each on 4 vCPUs (AMD EPYC).", "r²SCAN relaxation of the glass in the DFT code, 5 runs (125 atoms): 89 to 434 s each on 16 vCPUs (AMD EPYC).", "levels of the glass in the DFT code, once with HSE06 and twice with dielectric-dependent PBE0, 5 runs (125 atoms): 281 to 481 s each on 16 vCPUs (AMD EPYC, Intel Xeon).", "r²SCAN relaxation of the glass in the DFT code, with no result: 279 s on 16 vCPUs (AMD EPYC).", "melt and quench of the insulator on the channel with PET-MAD, 10 runs (308 atoms): 1,263 to 2,426 s each on 16 vCPUs (AMD EPYC).", "r²SCAN relaxation of the stack in the DFT code, 10 runs (398 atoms): 391 to 1,779 s each on 16 vCPUs (AMD EPYC, Intel Xeon)."]}